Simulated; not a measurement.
{"formula": "Ba2ZnSbP", "space_group": "P2_1/m", "property": "lattice thermal conductivity", "of": {"temperature_K": 300}, "method": {"name": "the phonons' Boltzmann equation with three-phonon, four-phonon and isotope scattering, and wave-like tunnelling between branches, on forces from r²SCAN+rVV10", "program": "The DFT code, phono3py 4.13 and FourPhonon 1.3, with our own scripts for the force constants", "known_error": "In our test of r²SCAN near 300 K on 44 crystals that are bonded in three dimensions, it lay typically 13% above single crystals' measured values and 50% above polycrystals', and one in ten was off by a factor of 2."}, "notes": ["Sb and P are ordered here on sites with like surroundings, over which a real sample may mix them at random. The conductivity is the ordered model's. Scattering by disorder is left out, so the disordered alloy's may be several times lower, above all where it mixes unlike masses.", "The conductivity is a mean over directions, for the perfect lattice as it is at 0 K, whether or not that survives to this temperature.", "The force constants were fitted to the forces in 142 randomly displaced supercells, with Born charges found by perturbation theory with r²SCAN.", "The strongest bonds set the cubic forces' share, which says little of a loosely held atom.", "The carriers' medians are weighted by the heat that each mode carries, and that of the free path needn't be the product of the other two. These medians follow whichever modes still carry the heat, so more scattering can raise them.", "The carriers' speed along a direction is only its part that way, and the figures that name no direction are of the mean.", "Branches are counted from the lowest at each wavevector.", "The phonons' mesh has 945 wavevectors, and a listed mode's share of the heat is that of all its equivalent wavevectors together. The modes nearest Γ also stand for the longer waves that the mesh misses, so their shares, and those of the lowest frequencies, depend on the mesh.", "Tunnelling between branches is in the conductivity, and is left out of the shares of the heat and of the medians.", "An element's sites are numbered in the order in which the structure lists them.", "Wavevectors q are in the reciprocal axes of the conventional cell.", "The values leave out spin–orbit coupling.", "The remaining notes are on the crystal's structure and ground state.", "Without spin–orbit coupling, a narrow gap in r²SCAN+rVV10 of a compound of Sb, Te, Hg or Tl can be too wide as well as too narrow."], "structure": {"cell": {"a": 7.73, "b": 4.583, "c": 9.902, "beta": 106.8}, "sites": [["Ba", "2e", 0.1944, 0.25, 0.396], ["Ba", "2e", 0.2333, 0.25, 0.9665], ["Zn", "2e", 0.5196, 0.25, 0.7391], ["Sb", "2e", 0.6732, 0.25, 0.3034], ["P", "2e", 0.8245, 0.25, 0.8259]], "relaxed_in": "r²SCAN+rVV10", "starting_structure": "a calculated one from the Alexandria database"}, "values": {"conductivity_W_per_m_K": 1.8, "conductivity_by_axis_W_per_m_K": {"a": 1.1, "b": 3.1, "c": 1.3}, "principal_conductivities_W_per_m_K": [1.1, 1.4, 3.1], "isotopically_pure_conductivity_W_per_m_K": 1.9, "conductivity_in_100_nm_grains_W_per_m_K": 1.4, "conductivity_by_axis_within_one_100_nm_grain_W_per_m_K": {"a": 0.78, "b": 2.3, "c": 0.94}, "frequency_below_which_heat_is_carried_in_100_nm_grains_cm-1": {"50%": 51, "90%": 105}, "percent_of_heat_by_the_lowest_three_branches_in_100_nm_grains": 47, "lattice_thermal_diffusivity_mm2_per_s": 1.5, "isochoric_heat_capacity_MJ_per_m3_K": 1.19, "heat_carriers": {"median_free_path_nm": 17, "median_speed_km_per_s": 1.6, "median_lifetime_ps": 10.0, "percent_of_heat_capacity_that_carries_half_the_heat": 2.0}, "heat_carriers_along_the_best_direction": {"median_speed_km_per_s": 1.3, "median_lifetime_ps": 9.4, "percent_of_heat_capacity_that_carries_half_the_heat": 1.7}, "heat_carriers_along_the_worst_direction": {"median_speed_km_per_s": 1.1, "median_lifetime_ps": 12, "percent_of_heat_capacity_that_carries_half_the_heat": 0.68}, "frequency_below_which_heat_is_carried_cm-1": {"50%": 39, "90%": 92}, "percent_of_heat_by_frequency_cm-1": {"0 to 20": 23, "20 to 40": 28, "40 to 60": 19, "60 to 80": 15, "80 to 100": 7, "100 to 120": 2, "120 to 140": 0, "140 to 160": 0, "160 to 180": 0, "180 to 200": 1, "over 200": 5}, "percent_of_heat_by_branch": {"1": 17, "2": 20, "3": 23, "4": 5, "5": 4, "6": 4, "7 to 30": 28}, "modes_that_carry_the_most_heat": [{"branch": 3, "at": "q = (0, 1/15, 0)", "equivalent_wavevectors": 2, "frequency_cm-1": 20, "speed_km_per_s": 4.0, "lifetime_ps": 95, "percent_of_heat": 4.2}, {"branch": 3, "at": "q = (1/9, 1/15, 0)", "equivalent_wavevectors": 4, "frequency_cm-1": 24, "speed_km_per_s": 3.6, "lifetime_ps": 42, "percent_of_heat": 2.5}, {"branch": 2, "at": "q = (0, 1/15, 1/7)", "equivalent_wavevectors": 4, "frequency_cm-1": 14, "speed_km_per_s": 2.0, "lifetime_ps": 100, "percent_of_heat": 2.0}, {"branch": 3, "at": "q = (0, 0, 1/7)", "equivalent_wavevectors": 2, "frequency_cm-1": 17, "speed_km_per_s": 3.3, "lifetime_ps": 61, "percent_of_heat": 1.8}, {"branch": 1, "at": "q = (0, 1/15, 0)", "equivalent_wavevectors": 2, "frequency_cm-1": 9, "speed_km_per_s": 1.9, "lifetime_ps": 120, "percent_of_heat": 1.2}, {"branch": 2, "at": "q = (1/9, 0, 0)", "equivalent_wavevectors": 2, "frequency_cm-1": 9, "speed_km_per_s": 1.8, "lifetime_ps": 140, "percent_of_heat": 1.2}, {"branch": 3, "at": "q = (1/9, 2/15, 0)", "equivalent_wavevectors": 4, "frequency_cm-1": 41, "speed_km_per_s": 3.4, "lifetime_ps": 25, "percent_of_heat": 1.1}, {"branch": 3, "at": "q = (1/9, 0, −1/7)", "equivalent_wavevectors": 2, "frequency_cm-1": 17, "speed_km_per_s": 2.9, "lifetime_ps": 46, "percent_of_heat": 1.0}], "heat_capacity_weighted_anharmonic_linewidth_percent_of_frequency": 1.6, "cubic_forces_at_classical_thermal_displacements_percent_of_harmonic": 21, "four_phonon_percent_of_heat_carrying_phonons_scattering": 12, "tunnelling_percent_of_conductivity": 4}, "ground_state": {"method": "r²SCAN+rVV10", "program": "dft", "energy_above_hull_meV_per_atom": 8, "magnetic_order": "none"}, "notes_on_the_results": {"notes": ["The direction of the lowest principal value lies 15° from a.", "The conductivity would be 18% higher without four-phonon scattering, and 2% lower in the relaxation-time approximation.", "Our own correction for the longest sound waves, which phono3py's mesh samples poorly, gives 10% of the conductivity.", "The grains' walls are taken to scatter every phonon. The conductivity in grains includes 0.08 W/(m K) of tunnelling, which was calculated again with the walls' scattering added to the modes' widths. The values by axis within one grain include tunnelling.", "Tunnelling isn't calculated again for the mean values without four-phonon scattering and with one isotope of each element, but is held at 0.08 W/(m K).", "By the fitted force constants, the lowest optical mode at Γ is 47 cm⁻¹, moving the atoms mostly along c, with 52% of its kinetic energy on Ba (27% on Ba2 and 25% on Ba1) and 38% on Sb; and the lowest mode of the waves that double the cell, at q = (0, 0, 1/2), is 23 cm⁻¹, moving the atoms mostly along a, with 47% of its kinetic energy on Ba (38% on Ba2), 28% on Sb and 17% on Zn. Under 40 cm⁻¹ the fit can be off by tens of cm⁻¹, and can hide a weak instability. A mode can be low because its atoms are heavy, so these shares needn't show which atom is held most loosely.", "A separate calculation of its harmonic spectrum, by frozen waves, found no imaginary mode at its own wavevectors."]}, "run_times": {"this_property": ["Drawing of randomly displaced supercells: 1 s on 4 vCPUs (AMD EPYC).", "r²SCAN+rVV10 single point, 146 runs: from 6 s (40 atoms, 4 k-points) to 26 s (50 atoms, 8 k-points) on 16 vCPUs (AMD EPYC), summing to 30 min.", "r²SCAN DFPT permittivity and Born charges with their ground state (10 atoms, 120 k-points, further k-points of its own for the field's response): 97 s on 16 vCPUs (AMD EPYC).", "phono3py and FourPhonon, phonon Boltzmann transport with three-phonon scattering and randomly sampled four-phonon processes, after a fit of force constants to given forces (10 atoms, 945 three-phonon q-points): 5.8 min on 16 vCPUs (AMD EPYC).", "Together these used 10 vCPU-hours."]}}